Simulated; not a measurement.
{"formula": "SrMg2Ga", "space_group": "Cmcm", "property": "electric field gradients and quadrupole couplings", "method": {"name": "r²SCAN", "program": "dft", "known_error": "In our tests on 74 crystals, 83 quadrupole couplings of various elements lay typically 10% from the measured ones, and within 25% four times in five, though small ones can be far off."}, "notes": ["The gradients are for atoms at rest. Vzz is the tensor's principal value of largest size. A coupling is the size of eQVzz/h, for the isotope's tabulated quadrupole moment Q (Stone, IAEA, INDC(NDS)-0833, 2021)."], "caution": "Some of these results are doubtful; see the notes after them.", "values": {"sites": {"Sr": {"Vzz_1e21_V_per_m2": 5.3, "asymmetry": 0.7, "isotope": "87Sr", "quadrupole_coupling_size_MHz": 39.1, "highest_NQR_line_MHz": 6.25}, "Mg": {"Vzz_1e21_V_per_m2": 0.61, "asymmetry": 0.21, "isotope": "25Mg", "quadrupole_coupling_size_MHz": 2.93, "highest_NQR_line_MHz": 0.872}, "Ga": {"Vzz_1e21_V_per_m2": -2.08, "asymmetry": 0.95, "Vzz_axis": "along a", "isotope": "69Ga", "quadrupole_coupling_size_MHz": 8.62, "highest_NQR_line_MHz": 4.92}}}, "structure": {"cell": {"a": 4.582, "b": 11.635, "c": 7.94}, "sites": [["Sr", "4c", 0, 0.0618, 0.25], ["Mg", "8f", 0, 0.346, 0.0586], ["Ga", "4c", 0, 0.7787, 0.25]], "relaxed_in": "r²SCAN", "starting_structure": "a calculated one from the Alexandria database"}, "ground_state": {"method": "r²SCAN", "program": "dft", "energy_above_hull_meV_per_atom": 6, "magnetic_order": "none"}, "notes_on_the_results": {"notes": ["By Löwdin's projections, Ga's p orbital along the axis of Vzz holds 1.19 electrons, and the two across it 1.14 each on average. These counts move charge from anions to cations, so they compare only between sites with like neighbours, and to about 0.03 electron. In our tests an imbalance of under 0.2 electron followed the gradient poorly.", "At Sr and Mg, a coarser mesh of k-points may change the gradient by up to a quarter, or by 0.04 × 10²¹ V/m² where it is small.", "Where the asymmetry is near 1, Vzz's sign and axis say little."]}, "run_times": {"this_property": ["r²SCAN single point with electric field gradients, 2 runs (8 atoms): 11 s (864 k-points) and 20 s (1,944 k-points) on 16 vCPUs (AMD EPYC).", "r²SCAN single point (8 atoms, 480 k-points): 26 s on 4 vCPUs (AMD EPYC).", "Together these used 10 vCPU-minutes."]}}